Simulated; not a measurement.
{"formula": "Cd4SeS3", "space_group": "R3m", "property": "point defect", "of": {"defect": "interstitial H"}, "method": {"name": "HSE06 supercell at one k-point, with the atoms held where r²SCAN+rVV10 left them after a search in PBEsol, and corrected for its size", "program": "VASP 6.6.1, with our DFT code for the band gap and the permittivities, and pydefect 0.10.1 for the correction", "known_error": "Hydrogen's levels were 0.09 eV from measured ones on average in eight semiconductors."}, "notes": ["Charges from +1 to −1 were calculated, in a supercell of 56 atoms whose images lie 11.1 Å apart. There, at one mean-value k-point, away from Γ, VASP relaxed twelve defect structures with PBEsol, and then, with r²SCAN+rVV10, the best at each charge that the defect held. A relaxation stops, often at its first step in the second functional, once it is predicted to gain under 4 meV more in the first or 8 meV in the second, and that gain is counted. One that runs out of steps may have up to 50 meV left. The size correction (after Kumagai and Oba) uses a static permittivity of 9.2.", "Only its likeliest places were calculated, so a lower one may have been missed. Only the nearest neighbours are listed, so longer bonds may be left out.", "A shallow level's depth isn't the hybrid's own, since the model takes its mass and permittivity from the study in r²SCAN.", "The remaining notes are on the crystal's structure and ground state.", "The gap in r²SCAN+rVV10 is typically 20 to 30% too narrow, by our tests."], "caution": "The crystal's structure or ground state is in some doubt; see the notes after the results.", "structure": {"cell": {"a": 4.179, "c": 40.993}, "sites": [["Cd", "3a", 0, 0, 0], ["Cd", "3a", 0, 0, 0.2447], ["Cd", "3a", 0, 0, 0.4964], ["Cd", "3a", 0, 0, 0.7481], ["Se", "3a", 0, 0, 0.3091], ["S", "3a", 0, 0, 0.0617], ["S", "3a", 0, 0, 0.5582], ["S", "3a", 0, 0, 0.8099]], "relaxed_in": "r²SCAN+rVV10", "starting_structure": "a calculated one from the Alexandria database"}, "values": {"host_band_gap_eV": 1.71, "stable_charges": [1, 0], "transition_levels": [{"charges": "+1/0", "above_valence_band_eV": 1.69, "below_conduction_band_eV": 0.02, "kind": "shallow donor"}]}, "ground_state": {"method": "r²SCAN+rVV10", "program": "our DFT code", "energy_above_hull_meV_per_atom": 7, "magnetic_order": "none"}, "notes_on_the_results": {"notes": ["VASP then ran HSE06 on three of the defect's structures and on the perfect cell, with the atoms held. Those are the states that were stable in r²SCAN or might become so, and the hybrid hasn't tested any other charge. The valence-band top is the perfect cell's highest level, moved by r²SCAN's step from its k-point to the true top, and the gap of 1.7 eV is HSE06's by our DFT code.", "As the Fermi level rises through the gap, the defect's charge goes from +1 to 0. (+1/0) is shallow: no deeper state of its electron was found, and a hydrogen-like model with a calculated band mass of 0.15 free-electron masses binds it by roughly 0.024 eV. No negative state was found to be stable in the gap (though the crossing (+1/−1) lies only 0.09 eV inside the conduction band).", "Counting from the valence-band top, the study from r²SCAN+rVV10's energies, in the same gap, has (+1/−1) at 1.60 eV.", "At a charge of +1, it has 1 S at 1.33 Å.", "The remaining notes are on the crystal's structure and ground state.", "Another structure of this formula, one from Alexandria in space group Pmn2_1, lies 5 meV per atom below the crystal."]}, "run_times": {"this_property": ["Our DFT code, r²SCAN single point, 2 runs (8 atoms): 6 s (64 k-points) and 13 s (196 k-points) on 4 vCPUs (AMD EPYC).", "Our DFT code, r²SCAN single point with band energies, 3 runs (8 atoms): from 8 s (64 k-points, bands at 7 k-points) to 15 s (64 k-points, bands at 41 k-points) on 4 vCPUs (AMD EPYC), summing to 33 s.", "Our DFT code, HSE06 single point (8 atoms, 100 k-points): 40 s on 16 vCPUs (AMD EPYC).", "Our DFT code, r²SCAN DFPT Γ-point phonons, permittivity and Born charges with their ground state (8 atoms, 128 k-points, 432-point k-mesh for the density and further k-points of its own for the field's response): 83 s on 16 vCPUs (AMD EPYC).", "pydefect, finite-size charge corrections, 14 runs: 2 to 3 s each on 4 vCPUs, summing to 29 s.", "Its runs, timed or not, include those on the perfect crystal, and the semilocal search for the defect's structures."]}}